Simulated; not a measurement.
{"series": "Selective deposition: each inhibitor on bare W(110)", "what_changes": "the inhibitor", "about": "These values are gathered from the members' own records, and the series may have further members that aren't given here. A pair of members is compared in the methods that have both. The methods disagree on it if two put it in opposite orders, each by more than any stated margin, and it's otherwise too close to tell if one is within that margin. Signs are counted likewise. A percentage is null where the mean size is within the margin. Agreement between methods doesn't show that they're right.", "quantities": [{"quantity": "the whole molecule's adsorption energy, in eV", "methods_and_checks": ["Plane-wave PAW DFT on slabs in the DFT code. Learned potentials proposed the structures, r²SCAN+rVV10 converged them, and any other method is a single point on those. Energies have no zero-point terms. The fastest of the searched reactions is taken for each member, by transition-state theory at 250 °C and 10 Pa, so its sort can change along the series. No rate can exceed the gas's collisions with a site. A star marks what is bound to the surface, and an amorphous face is one small patch, whose sites may not be typical. A product can fall back until its by-product leaves, or until a further step uses it up, which is assumed to take a second. An H atom that splits off an arriving molecule on a metal is assumed not to return. This method's transition states missed our check against measurements: r²SCAN+rVV10 put 18 of 19, mostly of small molecules on silicon and metals, lower against the gas than experiments do, and was off by 0.38 eV on average (76% of their mean size, or 3.7 decades in a rate at 250 °C), and rev-vdW-DF2 by 0.30 eV (59%). A second check judged r²SCAN+rVV10's mean errors by pass marks that we fixed beforehand. Its measurements are mostly of small molecules, and its desorptions mostly of weakly bound ones, near 200 K. The 55 free-energy barriers to desorption from metals were 22% off, mostly too high, which passes, but is no better than guessing one value for all (rev-vdW-DF2 was 30% off, mostly too low, and misses). Without Au and Ag r²SCAN+rVV10's error is 32%, which would miss. The 31 on bare oxides and graphite were 18% off, which passes (rev-vdW-DF2 was 29% off, and misses). The 20 prefactors of desorption were 1.5 decades off, mostly too high, which only just passes, but is no better than guessing one value for all. The 16 free-energy barriers to a first reaction on metals were 26% off, mostly too low, which misses (rev-vdW-DF2 was 26% off, mostly too low, and misses). The 14 free-energy barriers to a layer's decomposition on metals were 51% off, mostly too high, which misses, and is no better than guessing one value for all (rev-vdW-DF2 was 50% off, and misses). The worst was four times too high, in a perfect layer that left its fragments no free site, and 3 more layers gave no value. The 10 chances that a precursor reacts at a collision were 4.2 decades off, too high in 8, which misses, and is no better than guessing one value for all (rev-vdW-DF2 was 4.0 decades off, too high in 8, and misses). About half of those references are our estimates from the dose that saturates a face, whereas the calculation is for its best site. The 12 chances that H₂ or CH₄ reacts at a collision with a metal were 1.6 decades off, too high in 12, which passes (rev-vdW-DF2 was 1.0 decades off, too high in 10, and passes). The 43 full layers' densities were 27% off, which misses. On metals the outcome was right for 42 of 43 molecules that react on heating, and 18 of 27 that leave whole, which misses. Another 5 of its slowest cases hadn't ended. No rate was checked for a precursor of Mo, Ru or Hf, on a native oxide, or for any precursor on a layer. These are calculated steps on ideal slabs, and no forecast of whether or where a film grows, even where the methods agree. A rule that we built on such steps called 22 of 50 published cases of selective deposition rightly (44%), where always saying “no selectivity” gets 25."], "members": [{"member": "APTES [(3-aminopropyl)triethoxysilane]", "note": "One of its paths starts from a minimum at about -3.2 eV in r²SCAN+rVV10, which lies below the bound molecule but wasn't counted as whole. A molecule that settles there is held more firmly, and may face higher barriers, than is given.", "r²SCAN+rVV10": -2.89, "rev-vdW-DF2": -2.46, "optB88-vdW": -2.54}, {"member": "BuCCH [1-hexyne]", "r²SCAN+rVV10": -5.16, "rev-vdW-DF2": -4.61, "optB88-vdW": -4.44}, {"member": "BuCHCH₂ [1-hexene]", "r²SCAN+rVV10": -2.5, "rev-vdW-DF2": -2.09, "optB88-vdW": -1.96}, {"member": "BuCN [pentanenitrile]", "r²SCAN+rVV10": -4.14, "rev-vdW-DF2": -3.66, "optB88-vdW": -3.53}, {"member": "BuNH₂ [butylamine]", "r²SCAN+rVV10": -1.8, "rev-vdW-DF2": -1.6, "optB88-vdW": -1.64}, {"member": "BuPO₃H₂ [butylphosphonic acid]", "r²SCAN+rVV10": -2.02, "rev-vdW-DF2": -1.74, "optB88-vdW": -1.84}, {"member": "BuSH [butanethiol]", "r²SCAN+rVV10": -2.16, "rev-vdW-DF2": -1.87, "optB88-vdW": -1.83}, {"member": "CF₃COOH [trifluoroacetic acid]", "r²SCAN+rVV10": -2.51, "rev-vdW-DF2": -2.15, "optB88-vdW": -2.2}, {"member": "CF₃C₂H₄SH [3,3,3-trifluoropropanethiol]", "r²SCAN+rVV10": -2.01, "rev-vdW-DF2": -1.72, "optB88-vdW": -1.67}, {"member": "C₆H₆ [benzene]", "r²SCAN+rVV10": -2.93, "rev-vdW-DF2": -2.5, "optB88-vdW": -2.24}, {"member": "EtI [iodoethane]", "r²SCAN+rVV10": -1.55, "rev-vdW-DF2": -1.33, "optB88-vdW": -1.3}, {"member": "EtOH [ethanol]", "r²SCAN+rVV10": -1.14, "rev-vdW-DF2": -0.96, "optB88-vdW": -1.0}, {"member": "EtSH [ethanethiol]", "r²SCAN+rVV10": -2.02, "rev-vdW-DF2": -1.74, "optB88-vdW": -1.67}, {"member": "Et₂S [diethyl sulfide]", "r²SCAN+rVV10": -2.49, "rev-vdW-DF2": -2.16, "optB88-vdW": -2.11}, {"member": "Et₂S₂ [diethyl disulfide]", "note": "The search for poses also met a reacted state (Et₂S₂ → C₂H₅S* + C₂H₅S*) at about -5.8 eV in r²SCAN+rVV10, below the bound molecule and every product on the surface that is given. No path to it is given, so the molecule may be held more firmly than these values and rates suggest.", "r²SCAN+rVV10": -2.51, "rev-vdW-DF2": -2.17, "optB88-vdW": -2.12}, {"member": "FC₆H₄NH₂ [4-fluoroaniline]", "r²SCAN+rVV10": -3.54, "rev-vdW-DF2": -3.06, "optB88-vdW": -2.78}, {"member": "HBpin [pinacolborane]", "r²SCAN+rVV10": -2.27, "rev-vdW-DF2": -1.85, "optB88-vdW": -1.8}, {"member": "HCOOH [formic acid]", "r²SCAN+rVV10": -2.1, "rev-vdW-DF2": -1.79, "optB88-vdW": -1.78}, {"member": "Hacac [acetylacetone (enol)]", "r²SCAN+rVV10": -3.12, "rev-vdW-DF2": -2.61, "optB88-vdW": -2.42}, {"member": "HexSH [hexanethiol]", "r²SCAN+rVV10": -2.35, "rev-vdW-DF2": -2.02, "optB88-vdW": -2.01}, {"member": "Hhfac [hexafluoroacetylacetone (enol)]", "r²SCAN+rVV10": -3.76, "rev-vdW-DF2": -3.19, "optB88-vdW": -3.19}, {"member": "Hthd [2,2,6,6-tetramethyl-3,5-heptanedione (enol)]", "note": "Its cell is the wider one.", "r²SCAN+rVV10": -3.15, "rev-vdW-DF2": -2.68, "optB88-vdW": -2.64}, {"member": "IMe [1,3-dimethylimidazol-2-ylidene]", "r²SCAN+rVV10": -4.1, "rev-vdW-DF2": -3.63, "optB88-vdW": -3.43}, {"member": "IiPr [1,3-diisopropylimidazol-2-ylidene]", "r²SCAN+rVV10": -4.06, "rev-vdW-DF2": -3.54, "optB88-vdW": -3.38}, {"member": "MeSH [methanethiol]", "r²SCAN+rVV10": -1.9, "rev-vdW-DF2": -1.64, "optB88-vdW": -1.55}, {"member": "MeSO₃H [methanesulfonic acid]", "note": "The search for poses also met a reacted state (MeSO₃H → CH₃SO₃* + H*) at about -3.5 eV in r²SCAN+rVV10, below the bound molecule and every product on the surface that is given. No path to it is given, so the molecule may be held more firmly than these values and rates suggest.", "r²SCAN+rVV10": -1.2, "rev-vdW-DF2": -1.01, "optB88-vdW": -1.05}, {"member": "NMe₃ [trimethylamine]", "r²SCAN+rVV10": -1.43, "rev-vdW-DF2": -1.23, "optB88-vdW": -1.27}, {"member": "OctPO₃H₂ [octylphosphonic acid]", "note": "Its cell is the wider one. The bound molecule comes within 2.0 Å of its periodic image, so its energy includes that contact.", "r²SCAN+rVV10": -2.48, "rev-vdW-DF2": -2.14, "optB88-vdW": -2.31}, {"member": "OctSH [1-octanethiol]", "note": "Its cell is the wider one.", "r²SCAN+rVV10": -2.61, "rev-vdW-DF2": -2.27, "optB88-vdW": -2.3}, {"member": "PhCOOH [benzoic acid]", "r²SCAN+rVV10": -4.4, "rev-vdW-DF2": -3.76, "optB88-vdW": -3.42}, {"member": "PhNMe₂ [N,N-dimethylaniline]", "r²SCAN+rVV10": -3.79, "rev-vdW-DF2": -3.26, "optB88-vdW": -2.99}, {"member": "PhPO₃H₂ [phenylphosphonic acid]", "r²SCAN+rVV10": -4.45, "rev-vdW-DF2": -3.86, "optB88-vdW": -3.56}, {"member": "PhSH [benzenethiol]", "r²SCAN+rVV10": -3.91, "rev-vdW-DF2": -3.34, "optB88-vdW": -2.94}, {"member": "Si(nBu)(OH)₃ [butyltrihydroxysilane]", "note": "The bound molecule has a bond far longer than in the gas (Si–O, by 23%), so it's only loosely called whole.", "r²SCAN+rVV10": -2.2, "rev-vdW-DF2": -1.84, "optB88-vdW": -1.8}, {"member": "Si(nPr)(OMe)₃ [trimethoxy(propyl)silane]", "note": "The bound molecule has a bond far longer than in the gas (Si–O, by 26%), so it's only loosely called whole.", "r²SCAN+rVV10": -2.41, "rev-vdW-DF2": -2.03, "optB88-vdW": -2.0}, {"member": "Si(nPr)Cl₃ [trichloro(propyl)silane]", "r²SCAN+rVV10": -1.0, "rev-vdW-DF2": -0.82, "optB88-vdW": -0.89}, {"member": "SiH₃(nBu) [butylsilane]", "r²SCAN+rVV10": -3.58, "rev-vdW-DF2": -3.04, "optB88-vdW": -2.85}, {"member": "SiMe(NMe₂)₃ [tris(dimethylamino)(methyl)silane]", "r²SCAN+rVV10": -1.98, "rev-vdW-DF2": -1.6, "optB88-vdW": -1.55}, {"member": "SiMe₂(C₂H₄CF₃)(NMe₂) [(dimethylamino)dimethyl(3,3,3-trifluoropropyl)silane]", "r²SCAN+rVV10": -1.53, "rev-vdW-DF2": -1.21, "optB88-vdW": -1.3}, {"member": "SiMe₂(NMe₂)₂ [bis(dimethylamino)dimethylsilane]", "r²SCAN+rVV10": -1.95, "rev-vdW-DF2": -1.6, "optB88-vdW": -1.61}, {"member": "SiMe₂(nBu)(NMe₂) [butyl(dimethylamino)dimethylsilane]", "note": "The bound molecule comes within 2.4 Å of its periodic image, so its energy includes that contact.", "r²SCAN+rVV10": -1.73, "rev-vdW-DF2": -1.41, "optB88-vdW": -1.49}, {"member": "SiMe₂(nOct)(NMe₂) [(dimethylamino)dimethyl(octyl)silane]", "note": "Its cell is the wider one. The bound molecule comes within 2.9 Å of its periodic image, so its energy includes that contact.", "r²SCAN+rVV10": -2.25, "rev-vdW-DF2": -1.9, "optB88-vdW": -2.06}, {"member": "SiMe₂(tBu)(NMe₂) [(tert-butyl)(dimethylamino)dimethylsilane]", "r²SCAN+rVV10": -1.25, "rev-vdW-DF2": -0.95}, {"member": "SiMe₂Cl₂ [dichlorodimethylsilane]", "r²SCAN+rVV10": -0.84, "rev-vdW-DF2": -0.68, "optB88-vdW": -0.72}, {"member": "SiMe₃(NEt₂) [(diethylamino)trimethylsilane]", "r²SCAN+rVV10": -1.18, "rev-vdW-DF2": -0.91, "optB88-vdW": -0.96}, {"member": "SiMe₃(NHSiMe₃) [hexamethyldisilazane]", "r²SCAN+rVV10": -1.02, "rev-vdW-DF2": -0.74, "optB88-vdW": -0.77}, {"member": "SiMe₃(NMe₂) [(dimethylamino)trimethylsilane]", "r²SCAN+rVV10": -1.38, "rev-vdW-DF2": -1.11, "optB88-vdW": -1.14}, {"member": "SiMe₃(OMe) [methoxytrimethylsilane]", "r²SCAN+rVV10": -1.06, "rev-vdW-DF2": -0.83, "optB88-vdW": -0.88}, {"member": "SiMe₃Cl [chlorotrimethylsilane]", "r²SCAN+rVV10": -0.8, "rev-vdW-DF2": -0.66, "optB88-vdW": -0.73}, {"member": "SiPh(OMe)₃ [trimethoxy(phenyl)silane]", "note": "The bound molecule comes within 2.8 Å of its periodic image, so its energy includes that contact.", "r²SCAN+rVV10": -4.71, "rev-vdW-DF2": -4.04, "optB88-vdW": -3.76}, {"member": "acetone", "note": "The bound molecule has a bond far longer than in the gas (C–O, by 24%), so it's only loosely called whole.", "r²SCAN+rVV10": -2.24, "rev-vdW-DF2": -1.94, "optB88-vdW": -1.93}, {"member": "aniline", "r²SCAN+rVV10": -3.68, "rev-vdW-DF2": -3.2, "optB88-vdW": -2.91}, {"member": "benzaldehyde", "r²SCAN+rVV10": -4.88, "rev-vdW-DF2": -4.23, "optB88-vdW": -3.87}, {"member": "benzotriazole", "r²SCAN+rVV10": -4.29, "rev-vdW-DF2": -3.74, "optB88-vdW": -3.42}, {"member": "butanal", "r²SCAN+rVV10": -2.76, "rev-vdW-DF2": -2.35, "optB88-vdW": -2.26}, {"member": "ethanedithiol [1,2-ethanedithiol]", "r²SCAN+rVV10": -3.15, "rev-vdW-DF2": -2.73, "optB88-vdW": -2.54}, {"member": "hexyne [3-hexyne]", "r²SCAN+rVV10": -5.03, "rev-vdW-DF2": -4.49, "optB88-vdW": -4.3}, {"member": "iPrOH [isopropanol]", "r²SCAN+rVV10": -1.22, "rev-vdW-DF2": -1.04, "optB88-vdW": -1.09}, {"member": "imidazole", "r²SCAN+rVV10": -2.85, "rev-vdW-DF2": -2.49, "optB88-vdW": -2.32}, {"member": "nPrCOOH [butanoic acid]", "note": "The bound molecule has a bond far longer than in the gas (C–O, by 21%), so it's only loosely called whole.", "r²SCAN+rVV10": -2.26, "rev-vdW-DF2": -1.94, "optB88-vdW": -1.97}, {"member": "phenol", "r²SCAN+rVV10": -3.15, "rev-vdW-DF2": -2.67, "optB88-vdW": -2.39}, {"member": "pyridine", "r²SCAN+rVV10": -3.34, "rev-vdW-DF2": -2.88, "optB88-vdW": -2.62}, {"member": "pyrrole", "r²SCAN+rVV10": -2.74, "rev-vdW-DF2": -2.37, "optB88-vdW": -2.19}, {"member": "thiophene", "r²SCAN+rVV10": -3.07, "rev-vdW-DF2": -2.73, "optB88-vdW": -2.54}, {"member": "toluidine [p-toluidine]", "r²SCAN+rVV10": -3.79, "rev-vdW-DF2": -3.29, "optB88-vdW": -3.0}, {"member": "triazole [1,2,4-triazole]", "r²SCAN+rVV10": -2.57, "rev-vdW-DF2": -2.18, "optB88-vdW": -2.04}]}, {"quantity": "the energy of the fastest reaction's top, from the reactants, in eV", "methods_and_checks": ["Plane-wave PAW DFT on slabs in the DFT code. Learned potentials proposed the structures, r²SCAN+rVV10 converged them, and any other method is a single point on those. Energies have no zero-point terms. The fastest of the searched reactions is taken for each member, by transition-state theory at 250 °C and 10 Pa, so its sort can change along the series. No rate can exceed the gas's collisions with a site. A star marks what is bound to the surface, and an amorphous face is one small patch, whose sites may not be typical. A product can fall back until its by-product leaves, or until a further step uses it up, which is assumed to take a second. An H atom that splits off an arriving molecule on a metal is assumed not to return. This method's transition states missed our check against measurements: r²SCAN+rVV10 put 18 of 19, mostly of small molecules on silicon and metals, lower against the gas than experiments do, and was off by 0.38 eV on average (76% of their mean size, or 3.7 decades in a rate at 250 °C), and rev-vdW-DF2 by 0.30 eV (59%). A second check judged r²SCAN+rVV10's mean errors by pass marks that we fixed beforehand. Its measurements are mostly of small molecules, and its desorptions mostly of weakly bound ones, near 200 K. The 55 free-energy barriers to desorption from metals were 22% off, mostly too high, which passes, but is no better than guessing one value for all (rev-vdW-DF2 was 30% off, mostly too low, and misses). Without Au and Ag r²SCAN+rVV10's error is 32%, which would miss. The 31 on bare oxides and graphite were 18% off, which passes (rev-vdW-DF2 was 29% off, and misses). The 20 prefactors of desorption were 1.5 decades off, mostly too high, which only just passes, but is no better than guessing one value for all. The 16 free-energy barriers to a first reaction on metals were 26% off, mostly too low, which misses (rev-vdW-DF2 was 26% off, mostly too low, and misses). The 14 free-energy barriers to a layer's decomposition on metals were 51% off, mostly too high, which misses, and is no better than guessing one value for all (rev-vdW-DF2 was 50% off, and misses). The worst was four times too high, in a perfect layer that left its fragments no free site, and 3 more layers gave no value. The 10 chances that a precursor reacts at a collision were 4.2 decades off, too high in 8, which misses, and is no better than guessing one value for all (rev-vdW-DF2 was 4.0 decades off, too high in 8, and misses). About half of those references are our estimates from the dose that saturates a face, whereas the calculation is for its best site. The 12 chances that H₂ or CH₄ reacts at a collision with a metal were 1.6 decades off, too high in 12, which passes (rev-vdW-DF2 was 1.0 decades off, too high in 10, and passes). The 43 full layers' densities were 27% off, which misses. On metals the outcome was right for 42 of 43 molecules that react on heating, and 18 of 27 that leave whole, which misses. Another 5 of its slowest cases hadn't ended. No rate was checked for a precursor of Mo, Ru or Hf, on a native oxide, or for any precursor on a layer. These are calculated steps on ideal slabs, and no forecast of whether or where a film grows, even where the methods agree. A rule that we built on such steps called 22 of 50 published cases of selective deposition rightly (44%), where always saying “no selectivity” gets 25."], "members": [{"member": "APTES [(3-aminopropyl)triethoxysilane]", "note": "APTES → Si(OEt)₂(C₃H₈N)* + OEt*. One of its paths starts from a minimum at about -3.2 eV in r²SCAN+rVV10, which lies below the bound molecule but wasn't counted as whole. A molecule that settles there is held more firmly, and may face higher barriers, than is given.", "r²SCAN+rVV10": -2.99, "rev-vdW-DF2": -2.6, "optB88-vdW": -2.57}, {"member": "BuCCH [1-hexyne]", "note": "BuCCH → C₆H₉* + H*, by C–H scission.", "r²SCAN+rVV10": -3.96, "rev-vdW-DF2": -3.48, "optB88-vdW": -3.29}, {"member": "BuCHCH₂ [1-hexene]", "note": "BuCHCH₂ → C₆H₁₁* + H*, by C–H scission.", "r²SCAN+rVV10": -2.22, "rev-vdW-DF2": -1.81, "optB88-vdW": -1.61}, {"member": "BuCN [pentanenitrile]", "note": "BuCN → C₅H₈N* + H*, by C–H scission.", "r²SCAN+rVV10": -3.37, "rev-vdW-DF2": -2.89, "optB88-vdW": -2.66}, {"member": "BuNH₂ [butylamine]", "note": "BuNH₂ → C₄H₁₀N* + H*, by C–H scission.", "r²SCAN+rVV10": -1.25, "rev-vdW-DF2": -1.02, "optB88-vdW": -0.96}, {"member": "BuPO₃H₂ [butylphosphonic acid]", "note": "BuPO₃H₂ → O₂P(OH)Bu* + H*, by O–H scission.", "r²SCAN+rVV10": -1.95, "rev-vdW-DF2": -1.64, "optB88-vdW": -1.69}, {"member": "BuSH [butanethiol]", "note": "BuSH → SBu* + H*, by S–H scission. A path with no barrier was found."}, {"member": "CF₃COOH [trifluoroacetic acid]", "note": "CF₃COOH → C₂OF₃* + O* + H*, in which further bonds part too. Bonds other than its own changed too, and the energies include that.", "r²SCAN+rVV10": -1.86, "rev-vdW-DF2": -1.55, "optB88-vdW": -1.53}, {"member": "CF₃C₂H₄SH [3,3,3-trifluoropropanethiol]", "note": "CF₃C₂H₄SH → C₃H₄F₃S* + H*, by S–H scission. A path with no barrier was found."}, {"member": "C₆H₆ [benzene]", "note": "C₆H₆ → C₆H₅* + H*, by C–H scission.", "r²SCAN+rVV10": -2.02, "rev-vdW-DF2": -1.66, "optB88-vdW": -1.37}, {"member": "EtI [iodoethane]", "note": "EtI → C₂H₅* + I*.", "r²SCAN+rVV10": -1.36, "optB88-vdW": -1.11}, {"member": "EtOH [ethanol]", "note": "EtOH → OEt* + H*, by O–H scission.", "r²SCAN+rVV10": -0.83, "rev-vdW-DF2": -0.65}, {"member": "EtSH [ethanethiol]", "note": "EtSH → SEt* + H*, by S–H scission. A path with no barrier was found."}, {"member": "Et₂S [diethyl sulfide]", "note": "Et₂S → C₄H₉S* + H*, by C–H scission.", "r²SCAN+rVV10": -1.87, "rev-vdW-DF2": -1.52, "optB88-vdW": -1.37}, {"member": "Et₂S₂ [diethyl disulfide]", "note": "Et₂S₂ → C₂H₅S* + C₂H₅S*. A path with no barrier was found. The search for poses also met a reacted state (Et₂S₂ → C₂H₅S* + C₂H₅S*) at about -5.8 eV in r²SCAN+rVV10, below the bound molecule and every product on the surface that is given. No path to it is given, so the molecule may be held more firmly than these values and rates suggest."}, {"member": "FC₆H₄NH₂ [4-fluoroaniline]", "note": "FC₆H₄NH₂ → C₆H₅FN* + H*, by N–H scission.", "r²SCAN+rVV10": -2.63, "rev-vdW-DF2": -2.17, "optB88-vdW": -1.86}, {"member": "HBpin [pinacolborane]", "note": "HBpin → B(pin)* + H*.", "r²SCAN+rVV10": -2.2, "rev-vdW-DF2": -1.76, "optB88-vdW": -1.71}, {"member": "HCOOH [formic acid]", "note": "HCOOH → CHO₂* + H*, by C–H scission.", "r²SCAN+rVV10": -1.64, "rev-vdW-DF2": -1.28, "optB88-vdW": -1.19}, {"member": "Hacac [acetylacetone (enol)]", "note": "Hacac → C₅H₇O₂* + H*, by C–H scission.", "r²SCAN+rVV10": -2.93, "rev-vdW-DF2": -2.43, "optB88-vdW": -2.21}, {"member": "HexSH [hexanethiol]", "note": "HexSH → C₆H₁₃S* + H*, by S–H scission. A path with no barrier was found."}, {"member": "Hhfac [hexafluoroacetylacetone (enol)]", "note": "Hhfac → hfac* + H*, by O–H scission.", "r²SCAN+rVV10": -2.85, "rev-vdW-DF2": -2.3, "optB88-vdW": -2.25}, {"member": "Hthd [2,2,6,6-tetramethyl-3,5-heptanedione (enol)]", "note": "Hthd → C₁₁H₁₉O₂* + H*, in which further bonds part too. Bonds other than its own changed too, and the energies include that. Its cell is the wider one.", "r²SCAN+rVV10": -2.53, "rev-vdW-DF2": -2.11, "optB88-vdW": -2.0}, {"member": "IMe [1,3-dimethylimidazol-2-ylidene]", "note": "IMe → C₅H₇N₂* + H*, by C–H scission.", "r²SCAN+rVV10": -3.04, "rev-vdW-DF2": -2.61, "optB88-vdW": -2.34}, {"member": "IiPr [1,3-diisopropylimidazol-2-ylidene]", "note": "IiPr → C₉H₁₅N₂* + H*, by C–H scission.", "r²SCAN+rVV10": -3.53, "rev-vdW-DF2": -3.03, "optB88-vdW": -2.79}, {"member": "MeSH [methanethiol]", "note": "MeSH → SMe* + H*, by S–H scission. A path with no barrier was found."}, {"member": "MeSO₃H [methanesulfonic acid]", "note": "MeSO₃H → O₃SMe* + H*, by O–H scission. A path with no barrier was found. The search for poses also met a reacted state (MeSO₃H → CH₃SO₃* + H*) at about -3.5 eV in r²SCAN+rVV10, below the bound molecule and every product on the surface that is given. No path to it is given, so the molecule may be held more firmly than these values and rates suggest."}, {"member": "NMe₃ [trimethylamine]", "note": "NMe₃ → C₃H₈N* + H*, by C–H scission.", "r²SCAN+rVV10": -0.86, "rev-vdW-DF2": -0.66, "optB88-vdW": -0.6}, {"member": "OctPO₃H₂ [octylphosphonic acid]", "note": "OctPO₃H₂ → C₈H₁₈O₃P* + H*, by O–H scission. Its cell is the wider one. The bound molecule comes within 2.0 Å of its periodic image, so its energy includes that contact.", "r²SCAN+rVV10": -2.28, "rev-vdW-DF2": -1.93, "optB88-vdW": -2.08}, {"member": "OctSH [1-octanethiol]", "note": "OctSH → C₈H₁₇S* + H*, by S–H scission. Its cell is the wider one.", "r²SCAN+rVV10": -2.35, "rev-vdW-DF2": -2.02, "optB88-vdW": -2.04}, {"member": "PhCOOH [benzoic acid]", "note": "PhCOOH → C₇H₅O₂* + H*, by O–H scission.", "r²SCAN+rVV10": -3.97, "rev-vdW-DF2": -3.38, "optB88-vdW": -3.0}, {"member": "PhNMe₂ [N,N-dimethylaniline]", "note": "PhNMe₂ → C₈H₁₀N* + H*, by C–H scission.", "r²SCAN+rVV10": -2.96, "rev-vdW-DF2": -2.46, "optB88-vdW": -2.09}, {"member": "PhPO₃H₂ [phenylphosphonic acid]", "note": "PhPO₃H₂ → C₆H₆O₃P* + H*, by O–H scission.", "r²SCAN+rVV10": -4.36, "rev-vdW-DF2": -3.76, "optB88-vdW": -3.43}, {"member": "PhSH [benzenethiol]", "note": "PhSH → SPh* + H*, by S–H scission. A path with no barrier was found."}, {"member": "Si(nBu)(OH)₃ [butyltrihydroxysilane]", "note": "Si(nBu)(OH)₃ → C₄H₁₁O₃Si* + H*, by O–H scission. The bound molecule has a bond far longer than in the gas (Si–O, by 23%), so it's only loosely called whole.", "rev-vdW-DF2": -1.23, "optB88-vdW": -1.25}, {"member": "Si(nPr)(OMe)₃ [trimethoxy(propyl)silane]", "note": "Si(nPr)(OMe)₃ → C₆H₁₅O₃Si* + H*, by C–H scission. In its product's settled form a further bond (Si–O) is 53% longer than in the gas, and so has all but parted. The bound molecule has a bond far longer than in the gas (Si–O, by 26%), so it's only loosely called whole.", "r²SCAN+rVV10": -1.93, "rev-vdW-DF2": -1.54, "optB88-vdW": -1.44}, {"member": "Si(nPr)Cl₃ [trichloro(propyl)silane]", "note": "Si(nPr)Cl₃ → SiC₃H₇* + Cl* + Cl* + Cl*. Its top is the highest structure on the lowest way through all that DFT's search calculated, and may be no true saddle. ", "r²SCAN+rVV10": -0.79, "rev-vdW-DF2": -0.57, "optB88-vdW": -0.54}, {"member": "SiH₃(nBu) [butylsilane]", "note": "SiH₃(nBu) → SiH₂(nBu)* + H*. A path with no barrier was found."}, {"member": "SiMe(NMe₂)₃ [tris(dimethylamino)(methyl)silane]", "note": "SiMe(NMe₂)₃ → SiMe(NMe₂)₂* + NMe₂*.", "r²SCAN+rVV10": -1.93, "rev-vdW-DF2": -1.56, "optB88-vdW": -1.43}, {"member": "SiMe₂(C₂H₄CF₃)(NMe₂) [(dimethylamino)dimethyl(3,3,3-trifluoropropyl)silane]", "note": "SiMe₂(C₂H₄CF₃)(NMe₂) → C₇H₁₅F₃NSi* + H*, by C–H scission.", "r²SCAN+rVV10": -1.22, "rev-vdW-DF2": -0.87, "optB88-vdW": -0.87}, {"member": "SiMe₂(NMe₂)₂ [bis(dimethylamino)dimethylsilane]", "note": "SiMe₂(NMe₂)₂ → C₆H₁₇N₂Si* + H*, by C–H scission.", "r²SCAN+rVV10": -1.74, "rev-vdW-DF2": -1.37, "optB88-vdW": -1.27}, {"member": "SiMe₂(nBu)(NMe₂) [butyl(dimethylamino)dimethylsilane]", "note": "SiMe₂(nBu)(NMe₂) → C₈H₂₀NSi* + H*, by C–H scission. The bound molecule comes within 2.4 Å of its periodic image, so its energy includes that contact.", "r²SCAN+rVV10": -1.43, "rev-vdW-DF2": -1.09, "optB88-vdW": -1.08}, {"member": "SiMe₂(nOct)(NMe₂) [(dimethylamino)dimethyl(octyl)silane]", "note": "SiMe₂(nOct)(NMe₂) → C₁₂H₂₈NSi* + H*, by C–H scission. Its cell is the wider one. The bound molecule comes within 2.9 Å of its periodic image, so its energy includes that contact.", "r²SCAN+rVV10": -1.95, "rev-vdW-DF2": -1.58, "optB88-vdW": -1.64}, {"member": "SiMe₂(tBu)(NMe₂) [(tert-butyl)(dimethylamino)dimethylsilane]", "note": "SiMe₂(tBu)(NMe₂) → C₈H₂₀NSi* + H*, by C–H scission.", "r²SCAN+rVV10": -0.9, "rev-vdW-DF2": -0.59, "optB88-vdW": -0.55}, {"member": "SiMe₂Cl₂ [dichlorodimethylsilane]", "note": "SiMe₂Cl₂ → SiC₂H₆* + Cl* + Cl*, in which further bonds part too. Bonds other than its own changed too, and the energies include that.", "r²SCAN+rVV10": -0.45, "rev-vdW-DF2": -0.31, "optB88-vdW": -0.3}, {"member": "SiMe₃(NEt₂) [(diethylamino)trimethylsilane]", "note": "SiMe₃(NEt₂) → C₇H₁₈NSi* + H*, by C–H scission.", "r²SCAN+rVV10": -0.81, "rev-vdW-DF2": -0.49, "optB88-vdW": -0.43}, {"member": "SiMe₃(NHSiMe₃) [hexamethyldisilazane]", "note": "SiMe₃(NHSiMe₃) → C₆H₁₈NSi₂* + H*, by C–H scission.", "r²SCAN+rVV10": -0.78, "rev-vdW-DF2": -0.45, "optB88-vdW": -0.39}, {"member": "SiMe₃(NMe₂) [(dimethylamino)trimethylsilane]", "note": "SiMe₃(NMe₂) → C₅H₁₄NSi* + H*, by C–H scission.", "r²SCAN+rVV10": -1.06, "rev-vdW-DF2": -0.77, "optB88-vdW": -0.7}, {"member": "SiMe₃(OMe) [methoxytrimethylsilane]", "note": "SiMe₃(OMe) → C₄H₁₁OSi* + H*, by C–H scission.", "r²SCAN+rVV10": -0.73, "rev-vdW-DF2": -0.48, "optB88-vdW": -0.45}, {"member": "SiMe₃Cl [chlorotrimethylsilane]", "note": "SiMe₃Cl → C₃H₈ClSi* + H*, by C–H scission.", "r²SCAN+rVV10": -0.23, "rev-vdW-DF2": -0.08, "optB88-vdW": -0.05}, {"member": "SiPh(OMe)₃ [trimethoxy(phenyl)silane]", "note": "SiPh(OMe)₃ → C₉H₁₃O₃Si* + H*, by C–H scission. The bound molecule comes within 2.8 Å of its periodic image, so its energy includes that contact.", "r²SCAN+rVV10": -3.77, "rev-vdW-DF2": -3.17, "optB88-vdW": -2.85}, {"member": "acetone", "note": "acetone → C₃H₅O* + H*, by C–H scission. The bound molecule has a bond far longer than in the gas (C–O, by 24%), so it's only loosely called whole.", "r²SCAN+rVV10": -1.8, "rev-vdW-DF2": -1.47, "optB88-vdW": -1.35}, {"member": "aniline", "note": "aniline → NHPh* + H*, by N–H scission.", "r²SCAN+rVV10": -2.77, "rev-vdW-DF2": -2.31, "optB88-vdW": -2.0}, {"member": "benzaldehyde", "note": "benzaldehyde → C₇H₅O* + H*, by C–H scission.", "r²SCAN+rVV10": -4.19, "rev-vdW-DF2": -3.61, "optB88-vdW": -3.21}, {"member": "benzotriazole", "note": "benzotriazole → C₆H₅N₃*, with its ring open.", "r²SCAN+rVV10": -4.16, "rev-vdW-DF2": -3.66, "optB88-vdW": -3.37}, {"member": "butanal", "note": "butanal → C₄H₇O* + H*, by C–H scission.", "r²SCAN+rVV10": -2.42, "rev-vdW-DF2": -2.02, "optB88-vdW": -1.9}, {"member": "ethanedithiol [1,2-ethanedithiol]", "note": "ethanedithiol → C₂H₅S₂* + H*. A path with no barrier was found."}, {"member": "hexyne [3-hexyne]", "note": "hexyne → C₆H₉* + H*, by C–H scission.", "r²SCAN+rVV10": -4.5, "rev-vdW-DF2": -3.99, "optB88-vdW": -3.75}, {"member": "iPrOH [isopropanol]", "note": "iPrOH → OiPr* + H*, by O–H scission.", "r²SCAN+rVV10": -0.94, "rev-vdW-DF2": -0.74, "optB88-vdW": -0.74}, {"member": "imidazole", "note": "imidazole → N₂C₃H₃* + H*, by N–H scission.", "r²SCAN+rVV10": -1.78, "rev-vdW-DF2": -1.38}, {"member": "nPrCOOH [butanoic acid]", "note": "nPrCOOH → C₄H₇O* + O* + H*, in which further bonds part too. Bonds other than its own changed too, and the energies include that. The bound molecule has a bond far longer than in the gas (C–O, by 21%), so it's only loosely called whole.", "r²SCAN+rVV10": -1.65, "rev-vdW-DF2": -1.33, "optB88-vdW": -1.31}, {"member": "phenol", "note": "phenol → OPh* + H*, by O–H scission.", "r²SCAN+rVV10": -2.82, "rev-vdW-DF2": -2.36, "optB88-vdW": -2.06}, {"member": "pyridine", "note": "pyridine → C₅H₄N* + H*, by C–H scission.", "r²SCAN+rVV10": -2.56, "rev-vdW-DF2": -2.16, "optB88-vdW": -1.87}, {"member": "pyrrole", "note": "pyrrole → C₄H₄N* + H*, by C–H scission.", "r²SCAN+rVV10": -1.87, "rev-vdW-DF2": -1.5, "optB88-vdW": -1.26}, {"member": "thiophene", "note": "thiophene → C₄H₄S*, with its ring open. Its saddle is very loose, or another motion's.", "r²SCAN+rVV10": -3.0, "rev-vdW-DF2": -2.65, "optB88-vdW": -2.47}, {"member": "toluidine [p-toluidine]", "note": "toluidine → C₇H₈N* + H*, by C–H scission.", "r²SCAN+rVV10": -3.21, "rev-vdW-DF2": -2.66, "optB88-vdW": -2.29}, {"member": "triazole [1,2,4-triazole]", "note": "triazole → C₂H₂N₃* + H*, by C–H scission. A path with no barrier was found. Its path starts from a shallow minimum 0.97 eV above the bound molecule in r²SCAN+rVV10, so a molecule that has settled needs at least that much."}]}, {"quantity": "the fastest reaction's effective free-energy barrier G at 250 °C and 10 Pa, in eV, such that its rate for a site is (kT/h) exp(−G/kT)", "methods_and_checks": ["Plane-wave PAW DFT on slabs in the DFT code. Learned potentials proposed the structures, r²SCAN+rVV10 converged them, and any other method is a single point on those. Energies have no zero-point terms. The fastest of the searched reactions is taken for each member, by transition-state theory at 250 °C and 10 Pa, so its sort can change along the series. No rate can exceed the gas's collisions with a site. A star marks what is bound to the surface, and an amorphous face is one small patch, whose sites may not be typical. A product can fall back until its by-product leaves, or until a further step uses it up, which is assumed to take a second. An H atom that splits off an arriving molecule on a metal is assumed not to return. This method's transition states missed our check against measurements: r²SCAN+rVV10 put 18 of 19, mostly of small molecules on silicon and metals, lower against the gas than experiments do, and was off by 0.38 eV on average (76% of their mean size, or 3.7 decades in a rate at 250 °C), and rev-vdW-DF2 by 0.30 eV (59%). A second check judged r²SCAN+rVV10's mean errors by pass marks that we fixed beforehand. Its measurements are mostly of small molecules, and its desorptions mostly of weakly bound ones, near 200 K. The 55 free-energy barriers to desorption from metals were 22% off, mostly too high, which passes, but is no better than guessing one value for all (rev-vdW-DF2 was 30% off, mostly too low, and misses). Without Au and Ag r²SCAN+rVV10's error is 32%, which would miss. The 31 on bare oxides and graphite were 18% off, which passes (rev-vdW-DF2 was 29% off, and misses). The 20 prefactors of desorption were 1.5 decades off, mostly too high, which only just passes, but is no better than guessing one value for all. The 16 free-energy barriers to a first reaction on metals were 26% off, mostly too low, which misses (rev-vdW-DF2 was 26% off, mostly too low, and misses). The 14 free-energy barriers to a layer's decomposition on metals were 51% off, mostly too high, which misses, and is no better than guessing one value for all (rev-vdW-DF2 was 50% off, and misses). The worst was four times too high, in a perfect layer that left its fragments no free site, and 3 more layers gave no value. The 10 chances that a precursor reacts at a collision were 4.2 decades off, too high in 8, which misses, and is no better than guessing one value for all (rev-vdW-DF2 was 4.0 decades off, too high in 8, and misses). About half of those references are our estimates from the dose that saturates a face, whereas the calculation is for its best site. The 12 chances that H₂ or CH₄ reacts at a collision with a metal were 1.6 decades off, too high in 12, which passes (rev-vdW-DF2 was 1.0 decades off, too high in 10, and passes). The 43 full layers' densities were 27% off, which misses. On metals the outcome was right for 42 of 43 molecules that react on heating, and 18 of 27 that leave whole, which misses. Another 5 of its slowest cases hadn't ended. No rate was checked for a precursor of Mo, Ru or Hf, on a native oxide, or for any precursor on a layer. These are calculated steps on ideal slabs, and no forecast of whether or where a film grows, even where the methods agree. A rule that we built on such steps called 22 of 50 published cases of selective deposition rightly (44%), where always saying “no selectivity” gets 25."], "members": [{"member": "APTES [(3-aminopropyl)triethoxysilane]", "note": "APTES → Si(OEt)₂(C₃H₈N)* + OEt*. In r²SCAN+rVV10 that rate is 10^4.2 s⁻¹. Even unreacted, the molecule stays bound for over a second. One of its paths starts from a minimum at about -3.2 eV in r²SCAN+rVV10, which lies below the bound molecule but wasn't counted as whole. A molecule that settles there is held more firmly, and may face higher barriers, than is given.", "r²SCAN+rVV10": 0.92, "rev-vdW-DF2": 0.92, "optB88-vdW": 0.92}, {"member": "BuCCH [1-hexyne]", "note": "BuCCH → C₆H₉* + H*, by C–H scission. In r²SCAN+rVV10 that rate is 10^3.1 s⁻¹. By r²SCAN+rVV10 at 250 °C its H could return within a second, so its rate holds only if that H is carried off. Even unreacted, the molecule stays bound for over a second.", "r²SCAN+rVV10": 1.03, "rev-vdW-DF2": 0.96, "optB88-vdW": 0.98}, {"member": "BuCHCH₂ [1-hexene]", "note": "BuCHCH₂ → C₆H₁₁* + H*, by C–H scission. In r²SCAN+rVV10 that rate is 10^4.4 s⁻¹. Even unreacted, the molecule stays bound for over a second.", "r²SCAN+rVV10": 0.9, "rev-vdW-DF2": 0.9, "optB88-vdW": 0.9}, {"member": "BuCN [pentanenitrile]", "note": "BuCN → C₅H₈N* + H*, by C–H scission. In r²SCAN+rVV10 that rate is 10^4.4 s⁻¹. By r²SCAN+rVV10 at 250 °C its H could return within a second, so its rate holds only if that H is carried off. Even unreacted, the molecule stays bound for over a second.", "r²SCAN+rVV10": 0.9, "rev-vdW-DF2": 0.9, "optB88-vdW": 0.9}, {"member": "BuNH₂ [butylamine]", "note": "BuNH₂ → C₄H₁₀N* + H*, by C–H scission. In r²SCAN+rVV10 that rate is 10^4.4 s⁻¹.", "r²SCAN+rVV10": 0.89, "rev-vdW-DF2": 0.89, "optB88-vdW": 0.89}, {"member": "BuPO₃H₂ [butylphosphonic acid]", "note": "BuPO₃H₂ → O₂P(OH)Bu* + H*, by O–H scission. In r²SCAN+rVV10 that rate is 10^4.3 s⁻¹.", "r²SCAN+rVV10": 0.91, "rev-vdW-DF2": 0.91, "optB88-vdW": 0.91}, {"member": "BuSH [butanethiol]", "note": "BuSH → SBu* + H*, by S–H scission. A path with no barrier was found. In r²SCAN+rVV10 that rate is 10^4.4 s⁻¹. Even unreacted, the molecule stays bound for over a second.", "r²SCAN+rVV10": 0.9, "rev-vdW-DF2": 0.9, "optB88-vdW": 0.9}, {"member": "CF₃COOH [trifluoroacetic acid]", "note": "CF₃COOH → C₂OF₃* + O* + H*, in which further bonds part too. Bonds other than its own changed too, and the energies include that. In r²SCAN+rVV10 that rate is 10^4.3 s⁻¹. Even unreacted, the molecule stays bound for over a second.", "r²SCAN+rVV10": 0.9, "rev-vdW-DF2": 0.9, "optB88-vdW": 0.9}, {"member": "CF₃C₂H₄SH [3,3,3-trifluoropropanethiol]", "note": "CF₃C₂H₄SH → C₃H₄F₃S* + H*, by S–H scission. A path with no barrier was found. In r²SCAN+rVV10 that rate is 10^4.3 s⁻¹.", "r²SCAN+rVV10": 0.91, "rev-vdW-DF2": 0.91, "optB88-vdW": 0.91}, {"member": "C₆H₆ [benzene]", "note": "C₆H₆ → C₆H₅* + H*, by C–H scission. In r²SCAN+rVV10 that rate is 10^4.4 s⁻¹. By r²SCAN+rVV10 at 250 °C its H could return within a second, so its rate holds only if that H is carried off. Even unreacted, the molecule stays bound for over a second.", "r²SCAN+rVV10": 0.9, "rev-vdW-DF2": 0.9, "optB88-vdW": 0.9}, {"member": "EtI [iodoethane]", "note": "EtI → C₂H₅* + I*. In r²SCAN+rVV10 that rate is 10^4.3 s⁻¹.", "r²SCAN+rVV10": 0.91, "rev-vdW-DF2": 0.91, "optB88-vdW": 0.91}, {"member": "EtOH [ethanol]", "note": "EtOH → OEt* + H*, by O–H scission. In r²SCAN+rVV10 that rate is 10^4.5 s⁻¹.", "r²SCAN+rVV10": 0.88, "rev-vdW-DF2": 0.88, "optB88-vdW": 0.88}, {"member": "EtSH [ethanethiol]", "note": "EtSH → SEt* + H*, by S–H scission. A path with no barrier was found. In r²SCAN+rVV10 that rate is 10^4.5 s⁻¹. Even unreacted, the molecule stays bound for over a second.", "r²SCAN+rVV10": 0.89, "rev-vdW-DF2": 0.89, "optB88-vdW": 0.89}, {"member": "Et₂S [diethyl sulfide]", "note": "Et₂S → C₄H₉S* + H*, by C–H scission. In r²SCAN+rVV10 that rate is 10^4.4 s⁻¹. Even unreacted, the molecule stays bound for over a second.", "r²SCAN+rVV10": 0.9, "rev-vdW-DF2": 0.9, "optB88-vdW": 0.9}, {"member": "Et₂S₂ [diethyl disulfide]", "note": "Et₂S₂ → C₂H₅S* + C₂H₅S*. A path with no barrier was found. In r²SCAN+rVV10 that rate is 10^4.3 s⁻¹. Even unreacted, the molecule stays bound for over a second. The search for poses also met a reacted state (Et₂S₂ → C₂H₅S* + C₂H₅S*) at about -5.8 eV in r²SCAN+rVV10, below the bound molecule and every product on the surface that is given. No path to it is given, so the molecule may be held more firmly than these values and rates suggest.", "r²SCAN+rVV10": 0.91, "rev-vdW-DF2": 0.91, "optB88-vdW": 0.91}, {"member": "FC₆H₄NH₂ [4-fluoroaniline]", "note": "FC₆H₄NH₂ → C₆H₅FN* + H*, by N–H scission. In r²SCAN+rVV10 that rate is 10^4.3 s⁻¹. By r²SCAN+rVV10 at 250 °C its H could return within a second, so its rate holds only if that H is carried off. Even unreacted, the molecule stays bound for over a second.", "r²SCAN+rVV10": 0.9, "rev-vdW-DF2": 0.9, "optB88-vdW": 0.9}, {"member": "HBpin [pinacolborane]", "note": "HBpin → B(pin)* + H*. In r²SCAN+rVV10 that rate is 10^4.3 s⁻¹. By r²SCAN+rVV10 at 250 °C its H could return within a second, so its rate holds only if that H is carried off. Even unreacted, the molecule stays bound for over a second.", "r²SCAN+rVV10": 0.91, "rev-vdW-DF2": 0.91, "optB88-vdW": 0.91}, {"member": "HCOOH [formic acid]", "note": "HCOOH → CHO₂* + H*, by C–H scission. In r²SCAN+rVV10 that rate is 10^4.5 s⁻¹. Even unreacted, the molecule stays bound for over a second.", "r²SCAN+rVV10": 0.88, "rev-vdW-DF2": 0.88, "optB88-vdW": 0.88}, {"member": "Hacac [acetylacetone (enol)]", "note": "Hacac → C₅H₇O₂* + H*, by C–H scission. In r²SCAN+rVV10 that rate is 10^4.4 s⁻¹. Even unreacted, the molecule stays bound for over a second.", "r²SCAN+rVV10": 0.9, "rev-vdW-DF2": 0.9, "optB88-vdW": 0.9}, {"member": "HexSH [hexanethiol]", "note": "HexSH → C₆H₁₃S* + H*, by S–H scission. A path with no barrier was found. In r²SCAN+rVV10 that rate is 10^4.3 s⁻¹. Even unreacted, the molecule stays bound for over a second.", "r²SCAN+rVV10": 0.9, "rev-vdW-DF2": 0.9, "optB88-vdW": 0.9}, {"member": "Hhfac [hexafluoroacetylacetone (enol)]", "note": "Hhfac → hfac* + H*, by O–H scission. In r²SCAN+rVV10 that rate is 10^4.2 s⁻¹. Even unreacted, the molecule stays bound for over a second.", "r²SCAN+rVV10": 0.92, "rev-vdW-DF2": 0.92, "optB88-vdW": 0.92}, {"member": "Hthd [2,2,6,6-tetramethyl-3,5-heptanedione (enol)]", "note": "Hthd → C₁₁H₁₉O₂* + H*, in which further bonds part too. Bonds other than its own changed too, and the energies include that. In r²SCAN+rVV10 that rate is 10^4.2 s⁻¹. Even unreacted, the molecule stays bound for over a second. Its cell is the wider one.", "r²SCAN+rVV10": 0.91, "rev-vdW-DF2": 0.91, "optB88-vdW": 0.91}, {"member": "IMe [1,3-dimethylimidazol-2-ylidene]", "note": "IMe → C₅H₇N₂* + H*, by C–H scission. In r²SCAN+rVV10 that rate is 10^3.8 s⁻¹. Even unreacted, the molecule stays bound for over a second.", "r²SCAN+rVV10": 0.96, "rev-vdW-DF2": 0.93}, {"member": "IiPr [1,3-diisopropylimidazol-2-ylidene]", "note": "IiPr → C₉H₁₅N₂* + H*, by C–H scission. In r²SCAN+rVV10 that rate is 10^4.3 s⁻¹. Even unreacted, the molecule stays bound for over a second.", "r²SCAN+rVV10": 0.91, "rev-vdW-DF2": 0.91, "optB88-vdW": 0.91}, {"member": "MeSH [methanethiol]", "note": "MeSH → SMe* + H*, by S–H scission. A path with no barrier was found. In r²SCAN+rVV10 that rate is 10^4.5 s⁻¹.", "r²SCAN+rVV10": 0.88, "rev-vdW-DF2": 0.88, "optB88-vdW": 0.88}, {"member": "MeSO₃H [methanesulfonic acid]", "note": "MeSO₃H → O₃SMe* + H*, by O–H scission. A path with no barrier was found. In r²SCAN+rVV10 that rate is 10^4.4 s⁻¹. The search for poses also met a reacted state (MeSO₃H → CH₃SO₃* + H*) at about -3.5 eV in r²SCAN+rVV10, below the bound molecule and every product on the surface that is given. No path to it is given, so the molecule may be held more firmly than these values and rates suggest.", "r²SCAN+rVV10": 0.9, "rev-vdW-DF2": 0.9, "optB88-vdW": 0.9}, {"member": "NMe₃ [trimethylamine]", "note": "NMe₃ → C₃H₈N* + H*, by C–H scission. In r²SCAN+rVV10 that rate is 10^4.5 s⁻¹.", "r²SCAN+rVV10": 0.89, "rev-vdW-DF2": 0.89, "optB88-vdW": 0.89}, {"member": "OctPO₃H₂ [octylphosphonic acid]", "note": "OctPO₃H₂ → C₈H₁₈O₃P* + H*, by O–H scission. In r²SCAN+rVV10 that rate is 10^4.2 s⁻¹. Even unreacted, the molecule stays bound for over a second. Its cell is the wider one. The bound molecule comes within 2.0 Å of its periodic image, so its energy includes that contact.", "r²SCAN+rVV10": 0.92, "rev-vdW-DF2": 0.92, "optB88-vdW": 0.92}, {"member": "OctSH [1-octanethiol]", "note": "OctSH → C₈H₁₇S* + H*, by S–H scission. In r²SCAN+rVV10 that rate is 10^4.3 s⁻¹. Even unreacted, the molecule stays bound for over a second. Its cell is the wider one.", "r²SCAN+rVV10": 0.91, "rev-vdW-DF2": 0.91, "optB88-vdW": 0.91}, {"member": "PhCOOH [benzoic acid]", "note": "PhCOOH → C₇H₅O₂* + H*, by O–H scission. In r²SCAN+rVV10 that rate is 10^4.3 s⁻¹. Even unreacted, the molecule stays bound for over a second.", "r²SCAN+rVV10": 0.91, "rev-vdW-DF2": 0.91, "optB88-vdW": 0.91}, {"member": "PhNMe₂ [N,N-dimethylaniline]", "note": "PhNMe₂ → C₈H₁₀N* + H*, by C–H scission. In r²SCAN+rVV10 that rate is 10^4.3 s⁻¹. Even unreacted, the molecule stays bound for over a second.", "r²SCAN+rVV10": 0.91, "rev-vdW-DF2": 0.91, "optB88-vdW": 0.91}, {"member": "PhPO₃H₂ [phenylphosphonic acid]", "note": "PhPO₃H₂ → C₆H₆O₃P* + H*, by O–H scission. In r²SCAN+rVV10 that rate is 10^4.3 s⁻¹. Even unreacted, the molecule stays bound for over a second.", "r²SCAN+rVV10": 0.91, "rev-vdW-DF2": 0.91, "optB88-vdW": 0.91}, {"member": "PhSH [benzenethiol]", "note": "PhSH → SPh* + H*, by S–H scission. A path with no barrier was found. In r²SCAN+rVV10 that rate is 10^4.3 s⁻¹. Even unreacted, the molecule stays bound for over a second.", "r²SCAN+rVV10": 0.9, "rev-vdW-DF2": 0.9, "optB88-vdW": 0.9}, {"member": "Si(nBu)(OH)₃ [butyltrihydroxysilane]", "note": "Si(nBu)(OH)₃ → C₄H₁₁O₃Si* + H*, by O–H scission. In r²SCAN+rVV10 that rate is 10^4.3 s⁻¹. The bound molecule has a bond far longer than in the gas (Si–O, by 23%), so it's only loosely called whole.", "r²SCAN+rVV10": 0.91, "rev-vdW-DF2": 0.91, "optB88-vdW": 0.91}, {"member": "Si(nPr)(OMe)₃ [trimethoxy(propyl)silane]", "note": "Si(nPr)(OMe)₃ → C₆H₁₅O₃Si* + H*, by C–H scission. In its product's settled form a further bond (Si–O) is 53% longer than in the gas, and so has all but parted. In r²SCAN+rVV10 that rate is 10^4.3 s⁻¹. Even unreacted, the molecule stays bound for over a second. The bound molecule has a bond far longer than in the gas (Si–O, by 26%), so it's only loosely called whole.", "r²SCAN+rVV10": 0.91, "rev-vdW-DF2": 0.91, "optB88-vdW": 0.91}, {"member": "Si(nPr)Cl₃ [trichloro(propyl)silane]", "note": "Si(nPr)Cl₃ → SiC₃H₇* + Cl* + Cl* + Cl*. Its top is the highest structure on the lowest way through all that DFT's search calculated, and may be no true saddle. In r²SCAN+rVV10 that rate is 10^4.2 s⁻¹.", "r²SCAN+rVV10": 0.91, "rev-vdW-DF2": 0.96}, {"member": "SiH₃(nBu) [butylsilane]", "note": "SiH₃(nBu) → SiH₂(nBu)* + H*. A path with no barrier was found. In r²SCAN+rVV10 that rate is 10^4.4 s⁻¹. Even unreacted, the molecule stays bound for over a second.", "r²SCAN+rVV10": 0.9, "rev-vdW-DF2": 0.9, "optB88-vdW": 0.9}, {"member": "SiMe(NMe₂)₃ [tris(dimethylamino)(methyl)silane]", "note": "SiMe(NMe₂)₃ → SiMe(NMe₂)₂* + NMe₂*. In r²SCAN+rVV10 that rate is 10^4.2 s⁻¹.", "r²SCAN+rVV10": 0.91, "rev-vdW-DF2": 0.91, "optB88-vdW": 0.91}, {"member": "SiMe₂(C₂H₄CF₃)(NMe₂) [(dimethylamino)dimethyl(3,3,3-trifluoropropyl)silane]", "note": "SiMe₂(C₂H₄CF₃)(NMe₂) → C₇H₁₅F₃NSi* + H*, by C–H scission. In r²SCAN+rVV10 that rate is 10^4.2 s⁻¹.", "r²SCAN+rVV10": 0.92, "rev-vdW-DF2": 0.92, "optB88-vdW": 0.92}, {"member": "SiMe₂(NMe₂)₂ [bis(dimethylamino)dimethylsilane]", "note": "SiMe₂(NMe₂)₂ → C₆H₁₇N₂Si* + H*, by C–H scission. In r²SCAN+rVV10 that rate is 10^4.3 s⁻¹.", "r²SCAN+rVV10": 0.91, "rev-vdW-DF2": 0.91, "optB88-vdW": 0.91}, {"member": "SiMe₂(nBu)(NMe₂) [butyl(dimethylamino)dimethylsilane]", "note": "SiMe₂(nBu)(NMe₂) → C₈H₂₀NSi* + H*, by C–H scission. In r²SCAN+rVV10 that rate is 10^4.3 s⁻¹. The bound molecule comes within 2.4 Å of its periodic image, so its energy includes that contact.", "r²SCAN+rVV10": 0.91, "rev-vdW-DF2": 0.91, "optB88-vdW": 0.91}, {"member": "SiMe₂(nOct)(NMe₂) [(dimethylamino)dimethyl(octyl)silane]", "note": "SiMe₂(nOct)(NMe₂) → C₁₂H₂₈NSi* + H*, by C–H scission. In r²SCAN+rVV10 that rate is 10^4.2 s⁻¹. Even unreacted, the molecule stays bound for over a second. Its cell is the wider one. The bound molecule comes within 2.9 Å of its periodic image, so its energy includes that contact.", "r²SCAN+rVV10": 0.92, "rev-vdW-DF2": 0.92, "optB88-vdW": 0.92}, {"member": "SiMe₂(tBu)(NMe₂) [(tert-butyl)(dimethylamino)dimethylsilane]", "note": "SiMe₂(tBu)(NMe₂) → C₈H₂₀NSi* + H*, by C–H scission. In r²SCAN+rVV10 that rate is 10^4.3 s⁻¹.", "r²SCAN+rVV10": 0.91, "rev-vdW-DF2": 1.04, "optB88-vdW": 1.08}, {"member": "SiMe₂Cl₂ [dichlorodimethylsilane]", "note": "SiMe₂Cl₂ → SiC₂H₆* + Cl* + Cl*, in which further bonds part too. Bonds other than its own changed too, and the energies include that. In r²SCAN+rVV10 that rate is 10^3.5 s⁻¹.", "rev-vdW-DF2": 1.12}, {"member": "SiMe₃(NEt₂) [(diethylamino)trimethylsilane]", "note": "SiMe₃(NEt₂) → C₇H₁₈NSi* + H*, by C–H scission. In r²SCAN+rVV10 that rate is 10^4.3 s⁻¹.", "r²SCAN+rVV10": 0.91, "rev-vdW-DF2": 1.08, "optB88-vdW": 1.14}, {"member": "SiMe₃(NHSiMe₃) [hexamethyldisilazane]", "note": "SiMe₃(NHSiMe₃) → C₆H₁₈NSi₂* + H*, by C–H scission. In r²SCAN+rVV10 that rate is 10^4.2 s⁻¹.", "r²SCAN+rVV10": 0.91, "rev-vdW-DF2": 1.11, "optB88-vdW": 1.17}, {"member": "SiMe₃(NMe₂) [(dimethylamino)trimethylsilane]", "note": "SiMe₃(NMe₂) → C₅H₁₄NSi* + H*, by C–H scission. In r²SCAN+rVV10 that rate is 10^4.3 s⁻¹.", "r²SCAN+rVV10": 0.9, "rev-vdW-DF2": 0.91, "optB88-vdW": 0.92}, {"member": "SiMe₃(OMe) [methoxytrimethylsilane]", "note": "SiMe₃(OMe) → C₄H₁₁OSi* + H*, by C–H scission. In r²SCAN+rVV10 that rate is 10^4.3 s⁻¹.", "r²SCAN+rVV10": 0.9, "rev-vdW-DF2": 0.98, "optB88-vdW": 1.01}, {"member": "SiMe₃Cl [chlorotrimethylsilane]", "note": "SiMe₃Cl → C₃H₈ClSi* + H*, by C–H scission. In r²SCAN+rVV10 that rate is 10^3.3 s⁻¹.", "r²SCAN+rVV10": 1.01, "rev-vdW-DF2": 1.16, "optB88-vdW": 1.19}, {"member": "SiPh(OMe)₃ [trimethoxy(phenyl)silane]", "note": "SiPh(OMe)₃ → C₉H₁₃O₃Si* + H*, by C–H scission. In r²SCAN+rVV10 that rate is 10^4.2 s⁻¹. By r²SCAN+rVV10 at 250 °C its H could return within a second, so its rate holds only if that H is carried off. Even unreacted, the molecule stays bound for over a second. The bound molecule comes within 2.8 Å of its periodic image, so its energy includes that contact.", "r²SCAN+rVV10": 0.92, "rev-vdW-DF2": 0.92, "optB88-vdW": 0.92}, {"member": "acetone", "note": "acetone → C₃H₅O* + H*, by C–H scission. In r²SCAN+rVV10 that rate is 10^4.5 s⁻¹. Even unreacted, the molecule stays bound for over a second. The bound molecule has a bond far longer than in the gas (C–O, by 24%), so it's only loosely called whole.", "r²SCAN+rVV10": 0.89, "rev-vdW-DF2": 0.89, "optB88-vdW": 0.89}, {"member": "aniline", "note": "aniline → NHPh* + H*, by N–H scission. In r²SCAN+rVV10 that rate is 10^4.4 s⁻¹. By r²SCAN+rVV10 at 250 °C its H could return within a second, so its rate holds only if that H is carried off. Even unreacted, the molecule stays bound for over a second.", "r²SCAN+rVV10": 0.9, "rev-vdW-DF2": 0.9, "optB88-vdW": 0.9}, {"member": "benzaldehyde", "note": "benzaldehyde → C₇H₅O* + H*, by C–H scission. In r²SCAN+rVV10 that rate is 10^4.3 s⁻¹. Even unreacted, the molecule stays bound for over a second.", "r²SCAN+rVV10": 0.9, "rev-vdW-DF2": 0.9, "optB88-vdW": 0.9}, {"member": "benzotriazole", "note": "benzotriazole → C₆H₅N₃*, with its ring open. In r²SCAN+rVV10 that rate is 10^4.3 s⁻¹. Even unreacted, the molecule stays bound for over a second.", "r²SCAN+rVV10": 0.9, "rev-vdW-DF2": 0.9, "optB88-vdW": 0.9}, {"member": "butanal", "note": "butanal → C₄H₇O* + H*, by C–H scission. In r²SCAN+rVV10 that rate is 10^4.4 s⁻¹. Even unreacted, the molecule stays bound for over a second.", "r²SCAN+rVV10": 0.89, "rev-vdW-DF2": 0.89, "optB88-vdW": 0.89}, {"member": "ethanedithiol [1,2-ethanedithiol]", "note": "ethanedithiol → C₂H₅S₂* + H*. A path with no barrier was found. In r²SCAN+rVV10 that rate is 10^4.4 s⁻¹. Even unreacted, the molecule stays bound for over a second.", "r²SCAN+rVV10": 0.9, "rev-vdW-DF2": 0.9, "optB88-vdW": 0.9}, {"member": "hexyne [3-hexyne]", "note": "hexyne → C₆H₉* + H*, by C–H scission. In r²SCAN+rVV10 that rate is 10^4.4 s⁻¹. By r²SCAN+rVV10 at 250 °C its H could return within a second, so its rate holds only if that H is carried off. Even unreacted, the molecule stays bound for over a second.", "r²SCAN+rVV10": 0.9, "rev-vdW-DF2": 0.9, "optB88-vdW": 0.9}, {"member": "iPrOH [isopropanol]", "note": "iPrOH → OiPr* + H*, by O–H scission. In r²SCAN+rVV10 that rate is 10^4.5 s⁻¹.", "r²SCAN+rVV10": 0.89, "rev-vdW-DF2": 0.89, "optB88-vdW": 0.89}, {"member": "imidazole", "note": "imidazole → N₂C₃H₃* + H*, by N–H scission. In r²SCAN+rVV10 that rate is 10^4.3 s⁻¹. Even unreacted, the molecule stays bound for over a second.", "r²SCAN+rVV10": 0.9, "rev-vdW-DF2": 0.92, "optB88-vdW": 0.97}, {"member": "nPrCOOH [butanoic acid]", "note": "nPrCOOH → C₄H₇O* + O* + H*, in which further bonds part too. Bonds other than its own changed too, and the energies include that. In r²SCAN+rVV10 that rate is 10^4.4 s⁻¹. Even unreacted, the molecule stays bound for over a second. The bound molecule has a bond far longer than in the gas (C–O, by 21%), so it's only loosely called whole.", "r²SCAN+rVV10": 0.9, "rev-vdW-DF2": 0.9, "optB88-vdW": 0.9}, {"member": "phenol", "note": "phenol → OPh* + H*, by O–H scission. In r²SCAN+rVV10 that rate is 10^4.4 s⁻¹. Even unreacted, the molecule stays bound for over a second.", "r²SCAN+rVV10": 0.9, "rev-vdW-DF2": 0.9, "optB88-vdW": 0.9}, {"member": "pyridine", "note": "pyridine → C₅H₄N* + H*, by C–H scission. In r²SCAN+rVV10 that rate is 10^4.4 s⁻¹. By r²SCAN+rVV10 at 250 °C its H could return within a second, so its rate holds only if that H is carried off. Even unreacted, the molecule stays bound for over a second.", "r²SCAN+rVV10": 0.9, "rev-vdW-DF2": 0.9, "optB88-vdW": 0.9}, {"member": "pyrrole", "note": "pyrrole → C₄H₄N* + H*, by C–H scission. In r²SCAN+rVV10 that rate is 10^4.4 s⁻¹. Even unreacted, the molecule stays bound for over a second.", "r²SCAN+rVV10": 0.89, "rev-vdW-DF2": 0.89, "optB88-vdW": 0.89}, {"member": "thiophene", "note": "thiophene → C₄H₄S*, with its ring open. Its saddle is very loose, or another motion's. In r²SCAN+rVV10 that rate is 10^4.4 s⁻¹. Even unreacted, the molecule stays bound for over a second.", "r²SCAN+rVV10": 0.9, "rev-vdW-DF2": 0.9, "optB88-vdW": 0.9}, {"member": "toluidine [p-toluidine]", "note": "toluidine → C₇H₈N* + H*, by C–H scission. In r²SCAN+rVV10 that rate is 10^4.3 s⁻¹. Even unreacted, the molecule stays bound for over a second.", "r²SCAN+rVV10": 0.9, "rev-vdW-DF2": 0.9, "optB88-vdW": 0.9}, {"member": "triazole [1,2,4-triazole]", "note": "triazole → C₂H₂N₃* + H*, by C–H scission. A path with no barrier was found. Its path starts from a shallow minimum 0.97 eV above the bound molecule in r²SCAN+rVV10, so a molecule that has settled needs at least that much. In r²SCAN+rVV10 that rate is 10^4.4 s⁻¹. Even unreacted, the molecule stays bound for over a second.", "r²SCAN+rVV10": 0.89, "rev-vdW-DF2": 0.89, "optB88-vdW": 0.89}]}, {"quantity": "the fastest reaction's barrier from the bound molecule, in eV"}]}